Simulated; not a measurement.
{"formula": "Ag2AuZn2", "space_group": "Immm", "property": "plasma frequency and Fermi velocity", "method": {"name": "r²SCAN", "program": "The DFT code and BoltzTraP2 26.3.1", "known_error": "In our tests on 28 metals, its plasma frequencies missed the measured ones by 13% in the median and were mostly too high, most of all in the magnets Fe and FeSn, at 1.7 and 2.6 times the measured."}, "notes": ["BoltzTraP2 interpolated the bands from 407 irreducible k-points. The sums over the Fermi surface are at 300 K, without spin–orbit coupling. The plasma frequency is Drude's, unscreened. All electrons are taken to have one mean free path λ, which isn't calculated. Correlations that make electrons heavier are left out."], "values": {"plasma_frequency_eV": 7.81, "rms_fermi_velocity_1e5_m_per_s": 12.4, "resistivity_times_mean_free_path_1e-16_ohm_m2": 10.4, "lowest_plasma_frequency_eV": 6.94, "highest_plasma_frequency_eV": 8.25, "resistivity_times_mean_free_path_along_best_axis_1e-16_ohm_m2": 9.58, "resistivity_times_mean_free_path_along_worst_axis_1e-16_ohm_m2": 12.3}, "structure": {"cell": {"a": 4.007, "b": 5.827, "c": 7.12}, "sites": [["Ag", "4i", 0, 0, 0.3001], ["Au", "2b", 0, 0.5, 0.5], ["Zn", "4g", 0, 0.2859, 0]], "relaxed_in": "r²SCAN", "starting_structure": "a calculated one from the Alexandria database"}, "ground_state": {"method": "r²SCAN", "program": "dft", "energy_above_hull_meV_per_atom": 80, "magnetic_order": "none"}, "notes_on_the_results": {"notes": ["The plasma frequency is 8.25 eV along a, 8.16 along b and 6.94 along c, with a root mean square of 7.81. On their own k-mesh, these sums have 0.25 states per eV and atom at the Fermi level.", "The resistivity times λ is 9.58 × 10⁻¹⁶ Ω m² along b, 9.70 along a and 12.3 along c, with a harmonic mean of 10.4.", "The remaining notes are on the crystal's structure and ground state.", "Another structure of this formula, one from Alexandria in space group C2/m, lies 47 meV per atom below the crystal."]}, "run_times": {"this_property": ["r²SCAN single point with band energies, 3 runs (5 atoms, 600 k-points): from 25 s (bands at 144 k-points) to 40 s (bands at 407 k-points) on 4 vCPUs (Intel Xeon), summing to 98 s.", "BoltzTraP2, band interpolation and Boltzmann transport, 2 runs (5 atoms, 3 bands): 6 s (144 irreducible k-points) and 7 s (407 irreducible k-points) on 4 vCPUs (AMD EPYC).", "Together these used 7.4 vCPU-minutes."]}}